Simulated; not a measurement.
{"step": "TaBr5* + Si* → TaBr4* + SiBr*", "face": "TaSi₂(10-12)", "about": "Part of a network of reactions for the thermal atomic layer deposition of TaSi2 on itself. The slab was cut from the crystal at rev-vdW-DF2's lattice (a = 4.800, c = 6.586 Å), and is 7.6 Å thick, with its lowest 52% of atoms held and Si outermost. In rev-vdW-DF2 it had the lowest surface energy of 24 endings of 6 low-index faces that aren't polar, each in its smallest cell, at chemical potentials midway between those of the film's equilibria with its two neighbouring solids. In rev-vdW-DF2's tests of this slab with Cl, CO and an adatom, a finer k-mesh than the energies' moved an energy of adsorption by up to 0.009 eV (0.6%), a wider cell (where the site was the same) by 0.01 eV (0.7%), and more held layers by 0.06 eV (3.8%), where the percentages are of those energies' mean size.", "method": "Plane-wave PAW DFT in our DFT code. rev-vdW-DF2 made the structures and vibrations, from starts that learned potentials proposed, and r²SCAN+rVV10, optB88-vdW and RPBE are single points on those structures. optB88-vdW is close kin to rev-vdW-DF2, so their agreement shows little, and RPBE has no dispersion, so it binds large fragments too weakly. A star marks what is adsorbed. Each fragment is alone in its cell on a clean face, where a film that grows is crowded and rough. Energies are electronic, with no zero-point energy unless they say so. The slab is Ta27Si60, with its lowest 45 atoms held, in a cell of 1.53 nm² by 25 Å, with a dipole correction. Its k-mesh is 2×2 shifted for structures and 3×3 shifted for energies, which are extrapolated from a Gaussian smearing of 0.2 eV. Each energy had a search for lower electronic states. rev-vdW-DF2's also tested for a magnet, and the other methods have spin only where it found one. Wavenumbers are with the slab held still, so by the reduced mass the stretch of a bond to one of its atoms is too low, by up to about half where that atom is much the lighter. Reactants and products are each at their lowest found, and apart, from runs that aren't among those timed here. For a metal complex that any cycle doses, a whole silane, H2, O2, O3 and N2O, that is only among the forms in which it lands from the gas. Atoms count as bonded within 1.22 times the sum of their covalent radii plus 0.1 Å, and hollows of different stacking aren't told apart.", "search": "The learned potential PET-MAD began 18 scans and 40 guesses with the bonds half made, and refined the lowest, which it also tried at 24 other places. Another learned potential climbed from 32 copies of the lowest tops. A second search began from a low pose of TaBr5* that DFT had relaxed. DFT tried 2 of the lowest paths, and a lower one may exist. Moves between sites and conformers are taken to be faster than the step. One calculator jumped between all these structures, which is the likely cause of any warning on its trajectory's energy.", "known_errors": ["Against 15 barriers of small molecules on Ru, Rh, Ir and NiAl, derived from measurements (three are those of functionals that match molecular beams, one of them RPBE), the mean absolute error was 0.41 eV (46% of the mean size) in rev-vdW-DF2, 0.50 (55%) in r²SCAN+rVV10, 0.35 (39%) in optB88-vdW and 0.16 (18%) in RPBE. On average rev-vdW-DF2 put the 7 from the gas 0.56 eV (77%) too low, the 5 splittings on the surface 0.29 eV (31%) too low and the 3 recombinations 0.28 eV (22%) too high. In rev-vdW-DF2, 29 differences between them of over 0.2 eV (0.87 on average) were 58% off, and 86% had the right sign. So rev-vdW-DF2 missed our pass mark (0.2 eV and 25%, with differences under 50% off and 85% right in sign). RPBE met it. Trends between faces are barely tested. No measured case had a halogen, a precursor or a large ligand, or was on Mo or a silicide.", "In all 26 whole reactions that were checked against tabulated enthalpies (of metal halides, carbonyls and RuO₄), all four methods put the way from the gaseous precursor to the film too far uphill, by a mean 1.6 to 1.9 eV a molecule (47% to 57% of the mean size). Their spread doesn't show this error, and how it's shared among the steps is unknown.", "A random 162 steps were searched again on PET-MAD alone, about three times as hard and from another seed. In rev-vdW-DF2 its top was over 0.1 eV lower (about 14% of a typical barrier) in 24, and that much higher in 11. Only 10 of the lower ones were converged saddles that lead to the products, and those were at most 0.5 eV lower.", "As a test of the program alone, VASP made r²SCAN+rVV10 single points on the same structures for 1099 steps of smaller fragments without spin. Its barriers differed from our DFT code's by a mean 0.004 eV (0.6% of their mean size), and by at most 0.03."], "outcome": "The top is a saddle that was converged on DFT's forces, with a negative curvature along its mode. DFT relaxations from its two sides gave the structures before and after it. Those could stop at 0.05 eV/Å, so either may be a shelf and no true minimum.", "top_above_the_reactants_eV": {"rev-vdW-DF2": 1.11, "r²SCAN+rVV10": 1.26, "optB88-vdW": 1.05, "RPBE": 1.38, "range": "0.33 eV, 27% of their mean size (0.21 eV without RPBE)"}, "reaction_energy_eV": {"rev-vdW-DF2": -0.66, "r²SCAN+rVV10": -0.77, "optB88-vdW": -0.56, "RPBE": -0.78, "range": "0.22 eV, 32% of their mean size (0.21 eV without RPBE)", "signs": "agree"}, "rates": {"about": "By transition-state theory, at kT/h over the highest in free energy of the top and the two sides, with no tunnelling, diffusion or count of equivalent paths. Where two fragments meet, a constant is per site, and is to be multiplied by both coverages. The adsorbate's atoms vibrate harmonically on a rigid slab, with imaginary modes and those under 50 cm⁻¹ raised to that, which understates the entropy of what is loosely bound.", "°C": [200, 300, 400], "forward": {"rev-vdW-DF2_zero_point_change_to_the_top_eV": -0.01, "rev-vdW-DF2_prefactor_over_the_top_at_300_°C_per_s": "5.0e+12", "log10_rate_constant_per_s": {"rev-vdW-DF2": [0.9, 3.0, 4.5], "r²SCAN+rVV10": [-0.7, 1.7, 3.3], "optB88-vdW": [1.6, 3.6, 4.9], "RPBE": [-1.9, 0.7, 2.5], "range": [3.5, 2.9, 2.4], "range_without_RPBE": [2.3, 1.9, 1.6]}}, "backward": {"rev-vdW-DF2_zero_point_change_to_the_top_eV": -0.01, "rev-vdW-DF2_prefactor_over_the_top_at_300_°C_per_s": "6.5e+11", "log10_rate_constant_per_s": {"rev-vdW-DF2": [-7.1, -3.8, -1.5], "r²SCAN+rVV10": [-9.8, -6.0, -3.4], "optB88-vdW": [-5.3, -2.3, -0.2], "RPBE": [-11.2, -7.2, -4.4], "range": [5.9, 4.9, 4.2], "range_without_RPBE": [4.5, 3.7, 3.2]}}}, "in_rev-vdW-DF2": {"apart": {"TaBr5*": "Ta to 4 Si and 2 Ta; Br to 1 Si (×2); Br to 1 Ta (×2)", "Si*": "Si to 3 Si and 1 Ta", "TaBr4*": "Ta to 5 Si and 2 Ta; Br to 1 Si (×2); Br to 1 Ta (×2)", "SiBr*": "Si to 2 Si and 2 Ta"}, "along_the_path": {"before": {"eV_against_the_top_on_the_structures_mesh": -0.11, "parting_Ta1–Br2_Å": 2.73, "forming_Br2–Si7_Å": 3.17, "bonded": "Ta to 2 Si and 3 Ta; Br to 1 Si; Br to 1 Ta (×3); Si to 2 Si and 1 Ta"}, "top": {"eV_against_the_top_on_the_structures_mesh": 0.0, "parting_Ta1–Br2_Å": 2.85, "forming_Br2–Si7_Å": 2.72, "bonded": "Ta to 2 Si and 2 Ta; Br to 1 Ta (×3); Si to 2 Si and 1 Ta"}, "after": {"eV_against_the_top_on_the_structures_mesh": -0.79, "parting_Ta1–Br2_Å": 4.89, "forming_Br2–Si7_Å": 2.23, "bonded": "Ta to 3 Si and 3 Ta; Br to 1 Ta (×3); Si to 2 Si and 1 Ta"}}, "at_the_top": {"bonds_to_the_slab_Å": {"Ta1–Si(s)": [2.57, 2.59], "Ta1–Ta(s)": [3.52, 3.63], "Br3–Ta(s)": [2.77], "Br4–Ta(s)": [2.71], "Br5–Ta(s)": [2.81], "Si7–Si(s)": [2.3, 2.41], "Si7–Ta(s)": [2.71]}, "own_bonds_Å": {"Ta1–Br2": 2.85, "Ta1–Br3": 2.73, "Ta1–Br4": 2.67, "Ta1–Br5": 2.67, "Ta1–Br6": 2.52, "Br2–Si7": 2.72}, "bader_charge_e": -0.65, "bader_charges_e": {"Ta1": 1.58, "Br2": -0.45, "Br3": -0.51, "Br4": -0.49, "Br5": -0.51, "Br6": -0.47, "Si7": 0.18}, "work_function_eV": {"clean": 4.94, "with_it": 5.32}, "d_band_centre_of_the_bonded_atoms_when_clean_eV": 0.6, "largest_move_of_a_slab_atom_Å": 0.38, "wavenumbers_cm-1": "37i 36 51 59 68 75 92 96 105 108 117 126 134 145 152 158 163 172 217 251 290", "structure_Å": "Ta1 0.00 0.00 1.56; Br2 -2.28 1.54 2.29; Br3 -2.10 -1.75 1.61; Br4 2.58 -0.53 2.02; Br5 1.05 2.45 1.71; Br6 -0.06 -0.27 4.06; Si7 -4.53 0.92 0.89; Ta(s) -1.83 -1.37 -1.11; Ta(s) 2.78 -0.64 -0.68; Si(s) -1.10 1.24 -0.43; Si(s) 0.50 -1.99 0.02; Ta(s) 1.39 2.19 -1.06; Ta(s) -4.85 -0.18 -1.56; Si(s) -3.94 2.51 -0.66; Si(s) -6.80 0.98 0.07"}}, "run_times": ["a search for a fragment's poses with the learned potential PET-MAD (93 atoms): 1,384 s on 16 vCPUs (AMD EPYC).", "a search for a step's saddles with the learned potential PET-MAD, 2 runs (94 atoms): 1,529 to 1,638 s each on 16 vCPUs (AMD EPYC, Intel Xeon).", "rev-vdW-DF2 search for a saddle and its ends in our DFT code, with the learned potential PET-MAD choosing the steps, 2 runs (94 atoms): 514 to 1,204 s each on 16 vCPUs (AMD EPYC).", "rev-vdW-DF2 relaxation of a slab in our DFT code (87 atoms): 36 s on 16 vCPUs (AMD EPYC).", "rev-vdW-DF2 single point on a slab in our DFT code, with a search for lower electronic states, 3 runs (87 to 94 atoms): 24 to 521 s each on 16 vCPUs (AMD EPYC).", "r²SCAN+rVV10 single point on a slab in our DFT code, with a search for lower electronic states, 2 runs (87 to 94 atoms): 135 to 273 s each on 16 vCPUs (AMD EPYC).", "optB88-vdW single point on a slab in our DFT code, with a search for lower electronic states, 2 runs (87 to 94 atoms): 43 to 118 s each on 16 vCPUs (AMD EPYC).", "RPBE single point on a slab in our DFT code, with a search for lower electronic states, 2 runs (87 to 94 atoms): 48 to 89 s each on 16 vCPUs (AMD EPYC).", "searches for saddles and their ends with a learned potential, and not DFT (94 atoms): 28 s on one shared H100.", "rev-vdW-DF2 force constants of an adsorbate by finite differences in our DFT code, 2 runs (94 atoms): 303 to 626 s each on 16 vCPUs (AMD EPYC)."]}